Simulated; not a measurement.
{"formula": "Tl2Ce2PaS6", "space_group": "C2/m", "property": "refractive index and optical absorption", "method": {"name": "r²SCAN+rVV10 by independent particles, moved to HSE06's gap, without excitons, local fields, phonons or spin–orbit coupling", "program": "dft", "known_error": "We have no test on magnets, and in our tests on 54 other crystals with direct gaps over 1.2 eV, it missed the refractive index measured below the gap by 3% on average."}, "notes": ["Spin–orbit coupling, which is left out, splits a partly filled f shell, and may change the gap and this spectrum markedly.", "The onsets share the error of HSE06's gap. We have no test on such magnets, and in our tests on four magnetic dioxides of actinides HSE06 missed the measured gap by 0.3 eV on average.", "Coordinates of k are in the reciprocal axes of the conventional cell.", "The remaining notes are on the crystal's structure and ground state.", "Few compounds of Pa have been made, so a missing competing phase is likelier than usual.", "r²SCAN leaves the 4f electron of trivalent Ce at the Fermi level, which can make an insulator a metal. A partly filled 4f shell has several states in r²SCAN, and a calculation can end in one that is up to 0.1 eV per atom above the lowest.", "A partly filled 5f shell has several states in r²SCAN, and a calculation can end in one that is up to 0.1 eV per atom above the lowest, with another gap and another ranking of the magnetic orders.", "r²SCAN puts the filled 5f levels of protactinium too high and the empty ones too low, so the real gap may be much wider than r²SCAN's.", "The ground state's two gaps alone don't show whether spin–orbit coupling has inverted the bands.", "With spin–orbit coupling a gap in r²SCAN+rVV10 is usually too narrow, unless the bands are inverted, so it needn't be nearer the real one than the gap without.", "r²SCAN+rVV10 can choose the wrong magnetic order, or give one to a crystal that really has none."], "caution": "Some of these results are doubtful; see the notes after them.", "structure": {"cell": {"a": 7.221, "b": 12.455, "c": 7.737, "beta": 108.28}, "sites": [["Tl", "4g", 0, 0.1689, 0], ["Ce", "4h", 0, 0.3343, 0.5], ["Pa", "2c", 0, 0, 0.5], ["S", "4i", 0.2484, 0, 0.2963], ["S", "8j", 0.2262, 0.1615, 0.6997]], "relaxed_in": "r²SCAN+rVV10", "starting_structure": "a calculated one from the Alexandria database"}, "values": {"refractive_index_at_long_wavelengths": 2.32, "electronic_permittivity": 5.38, "refractive_index_at_589_nm": 2.6, "refractive_index_at_589_nm_by_polarisation": {"nearly perpendicular to the ab plane": 2.4, "at 7° from a": 2.69, "along b": 2.71}, "birefringence_at_long_wavelengths": 0.112, "birefringence_at_589_nm": 0.307, "abbe_number": null, "onset_of_direct_absorption_at_1_per_μm_eV": 2.13, "onset_above_band_gap_eV": 0.06, "onset_of_direct_absorption_at_10_per_μm_eV": 2.67, "direct_absorption_at_589_nm_per_μm": 0.27, "efficiency_of_an_ideal_solar_cell_0.5_μm_thick_by_direct_absorption_percent": 19.0}, "ground_state": {"method": "r²SCAN+rVV10", "program": "dft", "energy_above_hull_meV_per_atom": 71, "magnetic_order": "ferromagnetic", "kind_of_order_is_decided_in_this_method": false}, "notes_on_the_results": {"notes": ["Every transition is moved up by 1.61 eV, which makes the least direct gap 2.10 eV, as in HSE06. The band gap in HSE06 is 2.07 eV, and without phonons nothing is absorbed between the two.", "The transition across r²SCAN+rVV10's least direct gap, at the zone-boundary point k = (0, 0, 0.5), is forbidden or nearly so: its Kane energy 2|p|²/m is under 0.01 eV. The first transition at that point whose mean Kane energy is 1 eV or more lies 2.97 eV higher.", "The polarisations' onsets lie close together: their spread, from where one reaches 1 per μm to where all do, is 0.06 eV.", "Up to 9 eV, the mean ε₂, smoothed by 0.1 eV, has peaks of 1.3 at 2.7 eV and 10 at 6.8 eV.", "Light of 589 nm lies above the direct gap, so the index there is the real part of a complex one, which we haven't tested and which can change fast with the wavelength. The mean index rises by 0.0333 from 656 to 486 nm, for an Abbe number of 48.2, which doesn't count, since the crystal absorbs at or near those wavelengths.", "The mean indices, the absorption, its onsets and the efficiency are from n and k averaged over the three principal polarisations, whose permittivities are the eigenvalues of the complex tensor. The electronic permittivity is the mean of those eigenvalues in the static limit, and so needn't be the mean index squared. At 589 nm the three polarisations have indices of 2.40, 2.69 and 2.71, and coefficients 4πk/λ of 0.08, 0.16 and 0.58 per μm. Where the polarisations differ much, a real film or powder can be far from their mean, depending on its grains' size and orientation.", "Sunlight (AM1.5G) offers 13.0 mA/cm² above the band gap of 2.07 eV, of which a film 500 nm thick on a mirror, with no reflection at its front, absorbs 11.6. With only the radiative loss of a perfect absorber with that gap, a film's efficiency would be 19.0%. That is as uncertain as the absorption near the edge.", "The shift exceeds the gap that it corrects, so the strength of the absorption near the edge is uncertain. Where that absorption is strong, the index is uncertain too, even at long wavelengths. A first run for the spectrum, which isn't listed, settled in another electronic state. It was repeated from the ground state's saved density, and its time includes finding that density again. That density is from an SCF without the optical output, with a smearing of 0.05 eV, starting moments of up to 1.00 μB (the ground state's reach 1.00) and the setting mixing: {negative_modes: turned}. The listed iterations are the optical run's alone. The same happened to the run for the transitions at the least direct gap. In a magnet one shift for all transitions is crude, and those within an ion's own shell, which colour many such crystals, are missing. With Tl and Pa, spin–orbit coupling could lower the edge by anything from almost nothing to about 1.2 eV, and no value from this spectrum is corrected for that. If p, d or f levels of Tl and Pa form a band edge, spin–orbit coupling mixes them, which can brighten a weak or forbidden transition, though not one that parity forbids. r²SCAN+rVV10 misplaces the f levels of Ce and Pa, so the transitions from or to them are unreliable.", "The remaining notes are on the crystal's structure and ground state.", "The ground state's moments on protactinium are the spins alone, without the orbital moments that spin–orbit coupling brings. The real moments on protactinium, and their order, may be quite different, or they may vanish.", "The magnetic order is undecided, since the lowest states are too close to rank with confidence."]}, "run_times": {"this_property": ["HSE06 single point with band energies, 2 runs (11 atoms, 3×3×3 k-mesh, bands at 6 k-points, spin-polarised): 6.8 to 7.8 min each on 16 vCPUs (Intel Xeon).", "PBEsol+U single point, 2 runs (11 atoms, 8 k-points, spin-polarised): 27 s to 3.0 min each on 4 vCPUs (Intel Xeon).", "PBEsol+U search for the lowest filling of the orbitals (11 atoms, 8 k-points, spin-polarised, light settings): 53 s on 4 vCPUs (Intel Xeon).", "r²SCAN+rVV10 single point with independent-particle optics, 2 runs (11 atoms, 120 k-points, spin-polarised): 4.5 min (1 k-point for the optics, 51 empty bands) and 24 min (95 empty bands, k·p interpolation between the k-points) on 16 vCPUs (Intel Xeon).", "Together these used 12 vCPU-hours."]}}